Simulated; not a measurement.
{"formula": "Sr3YIr8", "space_group": "R3m", "property": "Mössbauer parameters", "of": {"nucleus": "193Ir"}, "method": {"name": "r²SCAN", "program": "dft", "known_error": "These runs use the DFT code's usual PAW data, as the ground state did."}, "notes": ["The hyperfine field rests on the calculated magnetic order, leaves out its orbital and dipolar parts, which can be as large, and isn't given as a value. It has hardly been tested at this nucleus, and may be several times off.", "Spin–orbit coupling is left out, which can move the gradients at and beside Ir. In our tests it moved some heavy elements' by next to nothing, and Bi's in Bi₂Se₃ by over half.", "The gradients are those of the magnetic state, whose order, uneven filling of the orbitals or slight distortion can give a site a gradient or an asymmetry that the structure's symmetry forbids."], "caution": "The crystal's structure or ground state is in some doubt; see the notes after the results.", "values": {"sites": {"Ir1": {"isomer_shift_mm_per_s": 1.26, "quadrupole_splitting_mm_per_s": -3.19, "Vzz_1e21_V_per_m2": -20.7, "asymmetry": 0, "Vzz_axis": "along c", "contact_hyperfine_field_T": null}, "Ir2": {"isomer_shift_mm_per_s": 1.17, "quadrupole_splitting_mm_per_s": -2.67, "Vzz_1e21_V_per_m2": -17.3, "asymmetry": 0, "Vzz_axis": "along c", "contact_hyperfine_field_T": null}, "Ir3": {"isomer_shift_mm_per_s": 1.14, "quadrupole_splitting_mm_per_s": -2.92, "Vzz_1e21_V_per_m2": -18.9, "asymmetry": 0.01, "Vzz_axis": "at 34° to its shortest bond (to Ir)", "contact_hyperfine_field_T": null}, "Ir4": {"isomer_shift_mm_per_s": 1.24, "quadrupole_splitting_mm_per_s": -3.04, "Vzz_1e21_V_per_m2": -19.7, "asymmetry": 0.01, "Vzz_axis": "at 35° to its shortest bond (to Ir)", "contact_hyperfine_field_T": null}}, "mean_isomer_shift_mm_per_s": 1.2}, "structure": {"cell": {"a": 5.42, "c": 26.486}, "sites": [["Sr", "3a", 0, 0, 0], ["Sr", "3a", 0, 0, 0.124], ["Sr", "3a", 0, 0, 0.4969], ["Y", "3a", 0, 0, 0.6232], ["Ir", "3a", 0, 0, 0.3106], ["Ir", "3a", 0, 0, 0.8106], ["Ir", "9b", 0.1646, 0.8354, 0.8963], ["Ir", "9b", 0.1686, 0.8314, 0.392]], "relaxed_in": "r²SCAN", "starting_structure": "a calculated one from the Alexandria database"}, "ground_state": {"method": "r²SCAN", "program": "dft", "energy_above_hull_meV_per_atom": 41, "magnetic_order": "ferromagnetic", "kind_of_order_is_decided_in_this_method": false}, "notes_on_the_results": {"notes": ["The parameters are for atoms at rest. Velocities are for the γ ray of 73 keV. The splitting has the sign of eQVzz, for the ground level's tabulated quadrupole moment Q of +751 mb (Stone, IAEA, INDC(NDS)-0833, 2021). A site's number counts its element's sites in the structure's order.", "At Ir1 the calculation gives a contact hyperfine field of −9.9 T, counted as positive along the crystal's net spin moment.", "At Ir2 the calculation gives a contact hyperfine field of −7.3 T, counted as positive along the crystal's net spin moment.", "At Ir3 the calculation gives a contact hyperfine field of −7.6 T, counted as positive along the crystal's net spin moment.", "At Ir4 the calculation gives a contact hyperfine field of −8.8 T, counted as positive along the crystal's net spin moment.", "By Löwdin's projections in the DFT code, Ir1's d orbitals hold 7.94 electrons, and dxy + dx²−y² − (dxz + dyz)/2 − dz² is +0.30, with z along the axis of Vzz; Ir3's d orbitals hold 7.98 electrons, and dxy + dx²−y² − (dxz + dyz)/2 − dz² is +0.34, with z along the axis of Vzz; Ir4's d orbitals hold 7.98 electrons, and dxy + dx²−y² − (dxz + dyz)/2 − dz² is +0.35, with z along the axis of Vzz. These counts move charge from anions to cations, so they compare only between sites with like neighbours, and to about 0.03 electron. A positive imbalance makes Vzz more positive, but uneven p orbitals, which aren't counted, often outweigh it.", "The isomer shift is against Ir metal, from the density at the nucleus by a straight line that is fitted to the measured shifts of 7 sites. So few sites make the known error itself unsure, and five of them are complex ions, which we calculated in salts of our own choice.", "The remaining notes are on the crystal's structure and ground state.", "The magnetic order is undecided, since the lowest states are too close to rank with confidence. DFT often gives a metal weak moments that the real one lacks, so this one's may not be real.", "The moments vanish in a run with spin–orbit coupling, so the magnetic order that is given may exist only without it."]}, "run_times": {"this_property": ["r²SCAN single point with electric field gradients (12 atoms, 864 k-points, spin-polarised): 78 s on 16 vCPUs (Intel Xeon).", "r²SCAN single point with electric field gradients on a coarser k-mesh as a check (12 atoms, 500 k-points, spin-polarised): 4.6 min on 4 vCPUs (Intel Xeon).", "r²SCAN single point (12 atoms, 500 k-points, spin-polarised): 65 s on 16 vCPUs (AMD EPYC).", "Together these used 57 vCPU-minutes."]}}